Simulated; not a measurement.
{"reaction": "Ti(MeCp)(OiPr)3 → Ti(MeCp)(OiPr)2 + OiPr", "what": "Loss of OiPr from triisopropoxo(methylcyclopentadienyl)titanium as a radical, in the gas", "ligands": {"MeCp": "methylcyclopentadienyl", "OiPr": "isopropoxo"}, "about": "Each species is calculated as one uncharged molecule in vacuum, in its lowest form found, whatever its form in a real solid, liquid or vapour. Molecules are chosen to fill series, and some have never been made.", "series": ["Loss of OiPr from M(MeCp)(OiPr)3 as a radical, in the gas", "Loss of X from Ti(MeCp)X3 as a radical, in the gas", "Loss of OiPr from Ti(OiPr)3Z as a radical, in the gas"], "method": {"program": "The DFT code, in Gaussian basis sets, with all electrons and scalar relativity (X2C).", "structures": "Shapes, conformers and spins were searched with the learned potential OrbMol-v2. The lowest few of each spin were then relaxed in PBE0-D3(BJ), which also gave the harmonic vibrations. That used x2c-TZVPPall on C and H, and the energies' basis on other atoms.", "energies": "Single points on those structures, each with a search for lower electronic states, in x2c-TZVPPall (quadruple zeta from K on) with added diffuse functions, and with no counterpoise correction. Open shells are unrestricted, and so is a singlet where that lowers it. Each species has the spin that is lowest in ωB97M-V, which is the main method. ωB97M(2) is a double hybrid. Its second-order term can fail badly for a partly filled d shell, above all in the first row.", "thermal_terms": "An ideal gas at 1 bar, of rigid rotors with PBE0-D3(BJ)'s unscaled harmonic vibrations. The entropy of modes under about 100 cm⁻¹ is damped by Grimme's formula. Only one conformer counts, so entropies and free energies of floppy molecules are rough. All the methods share these terms, and the spin–orbit shift.", "charges_and_bond_orders": "Intrinsic charges and spin populations come from the DFT code's own form of intrinsic atomic orbitals, and bond orders are Wiberg–Mayer indices in similar orbitals.", "spin_orbit_coupling": "Only degenerate radicals' first-order lowering is counted, from their PBE0 orbitals, or for a free atom from the DFT code's built-in PBE atom."}, "check_against_measurements": "This reaction counts as unchecked, as the check had too few cases like it. On 30 measured transition metals' bond enthalpies (nearly all to F, Cl or methyl, and none of them to Zr or Hf), ωB97M-V is off by a mean of 18 kJ/mol (4.8%), and passes the marks that were set beforehand.", "check_of_the_search": "Of 139 random reactions that were searched again, with 2.5 times the effort and other random starts, 0 of 263 species and 2 of 32 saddles came out over 4 kJ/mol lower. The largest fall in a barrier was 41 kJ/mol (13%). The reaction enthalpies moved by a mean of 0.1 kJ/mol (0.04%). That leaves out 1 whose repeat hadn't ended.", "products_less_reactants": {"enthalpy_at_298_K_kJ_per_mol": {"ωB97M-V": 349.5, "PBE0-D3(BJ)": 346.4, "r²SCAN-D4": 370.7, "ωB97M(2)": 377.9}, "agreement": "The 4 values agree on its sign. They span 32 kJ/mol, or 9% of ωB97M-V's.", "its_parts_kJ_per_mol": {"ωB97M-V electronic energy": 360.2, "spin–orbit shift": 0.0, "PBE0-D3(BJ) zero-point energy": -10.9, "heating to 298 K": 0.2}, "PBE0-D3(BJ)_entropy_at_298_K_J_per_mol_K": 194, "ωB97M-V_Gibbs_energy_at_1_bar_kJ_per_mol": {"298 K": 292, "500 K": 250, "700 K": 208}, "D3(BJ)_dispersion's_part_of_PBE0's_value_kJ_per_mol": 24.7}, "the_broken_bond_in_PBE0-D3(BJ)": {"ligand": "OiPr", "distances_Å": {"Ti–O": 1.832}, "bond_order": 0.9, "relaxed_force_constant_N_per_m": 302, "ligand's_intrinsic_charge_e": -0.4, "ligand's_Bader_charge_e": -0.6, "electronic_energy_to_part_the_unrelaxed_fragments_kJ_per_mol": 414, "their_relaxation_afterwards_kJ_per_mol": {"the rest": -51, "the ligand": -5}}, "ceilings_on_the_rate": {"method": "A rough ceiling, as no path was searched: the equilibrium constant, times the rate at which the two products would rejoin if every collision of hard spheres 5 Å across did so, and at most kT/h. A barrier to rejoining, a change of spin or the need to line up makes the real rate lower, perhaps by powers of ten. It's the forward rate alone, in the high-pressure limit, so a small molecule at a reactor's pressure can be far slower, and a surface far faster. The rates aren't checked against measurements, and an error of 10 kJ/mol changes one 8-fold at 300 °C. The methods share their entropies, whose error can be tenfold too, and isn't in the spread.", "200 °C": {"log10_of_the_rate_per_s": {"ωB97M-V": -18.5, "PBE0-D3(BJ)": -18.1, "r²SCAN-D4": -20.8, "ωB97M(2)": -21.6}, "spread_across_methods_in_powers_of_ten": 3.5, "in_ωB97M-V": {"set_by": "the products' parting", "ΔH_kJ_per_mol": 348, "log10_of_the_prefactor_of_exp(−ΔH/RT)_per_s": 19.9}}, "300 °C": {"log10_of_the_rate_per_s": {"ωB97M-V": -11.7, "PBE0-D3(BJ)": -11.4, "r²SCAN-D4": -13.6, "ωB97M(2)": -14.3}, "spread_across_methods_in_powers_of_ten": 2.9, "in_ωB97M-V": {"set_by": "the products' parting", "ΔH_kJ_per_mol": 347, "log10_of_the_prefactor_of_exp(−ΔH/RT)_per_s": 19.9}}, "400 °C": {"log10_of_the_rate_per_s": {"ωB97M-V": -6.9, "PBE0-D3(BJ)": -6.7, "r²SCAN-D4": -8.6, "ωB97M(2)": -9.1}, "spread_across_methods_in_powers_of_ten": 2.4, "in_ωB97M-V": {"set_by": "the products' parting", "ΔH_kJ_per_mol": 346, "log10_of_the_prefactor_of_exp(−ΔH/RT)_per_s": 19.9}}}, "species": [{"species": "Ti(MeCp)(OiPr)3", "name": "triisopropoxo(methylcyclopentadienyl)titanium", "formula": "C15H28O3Ti", "spin": "singlet", "starts_relaxed": {"by the learned potential": 56, "by DFT, until clearly higher": 2}, "in_PBE0-D3(BJ)": {"bonds_to_the_centre": [{"ligand": "MeCp", "count": 1, "binds": "by 5 of its 5 possible donor atoms", "distances_Å": {"Ti–C": [2.37, 2.37, 2.377, 2.38, 2.415]}, "sum_of_those_bonds'_orders": 1.1, "ligand's_intrinsic_charge_e": -0.33}, {"ligand": "OiPr", "count": 2, "distances_Å": {"Ti–O": 1.802}, "bond_order": 0.98, "relaxed_force_constant_N_per_m": 323, "ligand's_intrinsic_charge_e": -0.35}, {"ligand": "OiPr", "count": 1, "distances_Å": {"Ti–O": 1.832}, "bond_order": 0.9, "relaxed_force_constant_N_per_m": 302, "ligand's_intrinsic_charge_e": -0.4}], "angles_degrees": {"MeCp–Ti–O": [111, 116], "O–Ti–O": [104, 105]}, "centre's_charge_e": {"intrinsic": 1.42, "Bader": 2.18}, "dipole_moment_D": 0.94, "highest_filled_level_eV": -6.68, "orbital_gap_eV": 6.08, "zero_point_energy_kJ_per_mol": 1068.1, "entropy_at_298_K_J_per_mol_K": 693, "strongest_harmonic_infrared_bands_[cm⁻¹,km/mol]": [[1012, 183], [1043, 266], [1175, 283], [1193, 320], [3129, 209]], "atoms_Å": "Ti 0.000 0.000 0.000; C 2.351 0.365 -0.070; C 1.777 1.425 -0.802; C 1.960 1.702 -2.251; C 0.979 2.164 0.099; C 1.092 1.585 1.382; C 1.939 0.470 1.278; H 2.980 -0.410 -0.483; H 1.046 2.100 -2.690; H 2.217 0.792 -2.793; H 2.762 2.429 -2.402; H 0.371 3.018 -0.161; H 0.576 1.909 2.273; H 2.195 -0.210 2.076; C -3.309 1.056 2.260; C -2.355 1.562 1.195; C -3.085 2.181 0.017; O -1.556 0.505 0.756; H -3.923 1.871 2.651; H -2.755 0.609 3.086; H -3.969 0.295 1.838; H -1.706 2.330 1.643; H -3.738 1.440 -0.449; H -3.695 3.028 0.338; H -2.374 2.529 -0.733; C -2.121 0.207 -3.395; C -1.472 -0.703 -2.370; C -0.993 -2.005 -2.982; O -0.379 -0.024 -1.792; H -2.985 -0.278 -3.856; H -2.453 1.134 -2.927; H -1.402 0.455 -4.180; H -2.214 -0.935 -1.591; H -0.255 -1.802 -3.761; H -1.825 -2.555 -3.427; H -0.531 -2.632 -2.220; C 0.894 -3.961 0.101; C 0.912 -2.764 1.031; C 0.365 -3.099 2.407; O 0.162 -1.727 0.474; H 1.299 -3.693 -0.876; H -0.130 -4.315 -0.036; H 1.492 -4.779 0.510; H 1.954 -2.427 1.140; H -0.671 -3.433 2.324; H 0.952 -3.890 2.878; H 0.387 -2.219 3.051"}}, {"species": "Ti(MeCp)(OiPr)2", "name": "diisopropoxo(methylcyclopentadienyl)titanium", "formula": "C12H21O2Ti", "spin": "doublet", "⟨S²⟩_in_ωB97M-V": 0.753, "starts_relaxed": {"by the learned potential": 40, "by DFT, until clearly higher": 2}, "in_PBE0-D3(BJ)": {"bonds_to_the_centre": [{"ligand": "MeCp", "count": 1, "binds": "by 5 of its 5 possible donor atoms", "distances_Å": {"Ti–C": [2.338, 2.34, 2.353, 2.377, 2.398]}, "sum_of_those_bonds'_orders": 1.08, "ligand's_intrinsic_charge_e": -0.43}, {"ligand": "OiPr", "count": 2, "distances_Å": {"Ti–O": 1.81}, "bond_order": 0.96, "relaxed_force_constant_N_per_m": 345, "ligand's_intrinsic_charge_e": -0.4}], "angles_degrees": {"MeCp–Ti–O": [120, 126], "O–Ti–O": [114]}, "centre's_charge_e": {"intrinsic": 1.22, "Bader": 1.82}, "centre's_intrinsic_spin_population": 1.05, "dipole_moment_D": 0.74, "highest_filled_level_eV": -5.1, "orbital_gap_eV": 4.37, "zero_point_energy_kJ_per_mol": 809.2, "entropy_at_298_K_J_per_mol_K": 586, "strongest_harmonic_infrared_bands_[cm⁻¹,km/mol]": [[1048, 276], [1201, 622], [1223, 171], [3046, 110], [3128, 195]], "atoms_Å": "Ti 0.000 0.000 0.000; C 1.502 0.473 -1.748; C 0.725 -0.620 -2.200; C 1.231 -1.983 -2.533; C -0.608 -0.175 -2.291; C -0.664 1.185 -1.905; C 0.650 1.589 -1.588; H 2.567 0.454 -1.570; H 1.543 -2.033 -3.580; H 2.094 -2.249 -1.920; H 0.463 -2.742 -2.382; H -1.453 -0.788 -2.569; H -1.548 1.805 -1.880; H 0.946 2.565 -1.238; C -0.437 -3.944 0.573; C -1.355 -2.814 0.142; C -2.708 -2.889 0.825; O -0.755 -1.589 0.424; H -0.874 -4.915 0.333; H 0.528 -3.864 0.072; H -0.268 -3.894 1.651; H -1.513 -2.890 -0.946; H -2.584 -2.820 1.907; H -3.212 -3.829 0.591; H -3.344 -2.063 0.500; C 0.000 3.284 2.034; C 0.879 2.061 2.225; C 2.337 2.354 1.917; O 0.419 1.012 1.431; H 0.310 4.095 2.695; H -1.041 3.039 2.249; H 0.063 3.637 1.002; H 0.805 1.742 3.274; H 2.444 2.694 0.884; H 2.727 3.132 2.577; H 2.941 1.455 2.047"}}, {"species": "OiPr", "name": "isopropoxyl radical", "formula": "C3H7O", "smiles": "CC(C)[O]", "spin": "doublet", "⟨S²⟩_in_ωB97M-V": 0.754}], "run_times": ["search over shapes, conformers and spins, with the learned potential OrbMol-v2, 3 runs (11 to 47 atoms): 14 to 969 s each on 4 vCPUs (AMD EPYC).", "PBE0-D3(BJ) relaxations and vibrations, in the DFT code (47 atoms): 721 s on 32 vCPUs (AMD EPYC).", "single points in four functionals, with PBE0's charges and bond orders, in the DFT code (47 atoms): 361 s on 32 vCPUs (AMD EPYC).", "PBE0-D3(BJ) relaxations and vibrations, in the DFT code (36 atoms): 1,021 s on 16 vCPUs (AMD EPYC).", "single points in four functionals, with PBE0's charges and bond orders, in the DFT code (36 atoms): 602 s on 16 vCPUs (AMD EPYC).", "PBE0-D3(BJ) relaxations and vibrations, in the DFT code (11 atoms): 35 s on 4 vCPUs (AMD EPYC).", "single points in four functionals, with PBE0's charges and bond orders, in the DFT code (11 atoms): 49 s on 4 vCPUs (AMD EPYC).", "PBE0-D3(BJ) single points of the two unrelaxed fragments, in the DFT code (36 atoms): 39 s on 16 vCPUs (AMD EPYC)."]}